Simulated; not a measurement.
{"formula": "YPd4Sn", "space_group": "Pbam", "property": "orbital make-up of the electronic states", "method": {"name": "r²SCAN, with Löwdin's projections of the states", "program": "our DFT code", "known_error": "In our tests on 61 crystals, our DFT code and VASP agreed within 0.05 eV on a centre and 1 point on a share nine times in ten, but another choice of orbitals often changes a share by 10 to 60% of itself, and typically moves a centre by 0.1 eV, or by 0.3 for an early metal's d and 0.7 for a metal's p."}, "notes": ["Our DFT code projects the states on free atoms' orbitals, made orthogonal by Löwdin's method, and our own script averages over energy, so counts and shares are approximate.", "A shell's centre is the mean energy of the middle 80% of its filled states, over all its element's atoms, and its marks are the means around their 10% and 90% points. Its count includes its share of the bonds, so a formally empty shell has one too.", "Energies are from the Fermi level, and states are counted down to −12 eV, or −17 for Y 4d, Sn 5s and Sn 5p. A shell may have gaps between its marks, so its centre is a mean and needn't be a level. Weight in a distant band can pull a mark far out, and the centre too.", "Densities of states are of both spins, and are converged to about 5%, except beside narrow peaks and in dips. Those at the Fermi level are averaged over about 0.1 eV, so beside a steep edge they take in its tail.", "The rest of the states lies in shells that aren't named, such as most elements' outer s, or in no orbital, as between the atoms. Most metals' empty p shells aren't projected on, so their neighbours' counts and shares take in part of that weight.", "The d shell of Y is wide enough to take in part of the neighbours' states, so its weight in the filled states and at the Fermi level can be too high.", "These states are calculated without spin–orbit coupling, which would split Sn 5p."], "structure": {"cell": {"a": 5.425, "b": 8.924, "c": 4.572}, "sites": [["Y", "2a", 0, 0, 0], ["Pd", "4g", 0.0376, 0.3344, 0], ["Pd", "4h", 0.1615, 0.7887, 0.5], ["Sn", "2d", 0, 0.5, 0.5]], "relaxed_in": "r²SCAN", "starting_structure": "a calculated one from the Alexandria database"}, "values": {"filled_shells": {"Y 4d": {"electrons_per_atom": 1.8, "centre_eV": -2.86, "lower_mark_eV": -5.5, "upper_mark_eV": -0.5}, "Pd 4d": {"electrons_per_atom": 9.4, "centre_eV": -3.09, "lower_mark_eV": -4.7, "upper_mark_eV": -1.5}, "Sn 5s": {"electrons_per_atom": 1.3, "centre_eV": -8.41, "lower_mark_eV": -9.4, "upper_mark_eV": -2.7}, "Sn 5p": {"electrons_per_atom": 2.8, "centre_eV": -3.7, "lower_mark_eV": -5.7, "upper_mark_eV": -0.6}}, "states_at_the_fermi_level_per_eV_per_atom": 0.47, "mean_states_per_eV_per_atom_in_ranges_from_the_fermi_level": {"−1.5 to 0 eV": 0.55, "−0.3 to 0 eV": 0.39, "0 to 0.3 eV": 0.48, "0 to 1.5 eV": 0.47}, "shares_at_the_fermi_level_percent": {"Pd 4d": 35, "Sn 5p": 21, "Y 4d": 21, "Sn 5s": 2, "the rest": 21}, "states_at_the_fermi_level_per_eV_per_atom_of_its_element": {"Y 4d": 0.58, "Pd 4d": 0.25, "Sn 5s": 0.067, "Sn 5p": 0.6}}, "ground_state": {"method": "r²SCAN", "program": "our DFT code", "energy_above_hull_meV_per_atom": 50, "magnetic_order": "none"}, "notes_on_the_results": {"notes": ["Within 1.5 eV of the Fermi level the density of states, per eV and atom and averaged over about 0.1 eV, is highest (1.14) at the lower end of that range. Within 1.5 eV of the Fermi level it is lowest (0.33) at −0.55 eV."]}, "run_times": {"this_property": ["Our DFT code, r²SCAN single point with density of states (12 atoms, 224 k-points, 1,344-point k-mesh for the density of states): 40 s on 16 vCPUs (AMD EPYC)."]}}